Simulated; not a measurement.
{"property": "capture of carriers at a defect's level", "host": "zinc-blende ZnS", "formula": "ZnS", "space_group": "F-43m", "defect": "a vacancy of Zn", "symbol": "v_Zn", "level": "(+1/0)", "series": ["Capture at the levels of v_Zn in zinc-blende ZnS", "Capture at the (+1/0) level of v_Zn in zinc-blende ZnS, alone and with a neighbouring defect", "Capture at the (+1/0) level of defects on a site of Zn in zinc-blende ZnS", "Capture at the (+1/0) level of a vacancy on a cation's site, in several hosts"], "method": "Every value is calculated by DFT, and not measured, in our plane-wave PAW DFT code. Each is under its method's name: the screened hybrid HSE06; DD-r²SCAN, which is r²SCAN with a share of 1/ε∞ = 0.184 of unscreened exact exchange; the middle-range hybrid HISS; or plain r²SCAN, whose gap is too narrow. The cell has 216 sites, on r²SCAN's lattice, with one mean-value k-point and smooth cutoffs centred on 300 eV (HSE06 and HISS) and 360 eV (DD-r²SCAN and r²SCAN). Each charge's start came from a search of many sites, shapes and spins in r²SCAN and HSE06, on an earlier build. HSE06 relaxed those starts. To find two states that a downhill path joins, one charge's structure is then given the other charge and relaxed. Each method relaxed both states at those spins, and followed each along the line through the minima, with closed shells kept unpolarised. Lower electronic states were searched for at both minima's structures, and not at the other points. The points take a looser SCF tolerance than the default, which moved a test's energy by under 0.2 meV. Where the carrier leaves its orbital on the defect, the difference of the two curves is extended as a straight line. Levels have Kumagai and Oba's correction (Phys. Rev. B 89, 195205), and count from that method's own band edges. The ions beyond the cell are added, as a second vibration that a point charge displaces, to the relaxation energies, Huang–Rhys factors, light, barriers and cross-sections. Cross-sections follow Alkauskas, Yan and Van de Walle (Phys. Rev. B 90, 075202), on each method's anharmonic curves. All take HSE06's electron–phonon coupling with the bands within 26 meV of the edge, uncorrected for the cell's charge, and a point charge's Sommerfeld factor at HSE06's harmonic mean mass. That analysis is by our own code. There is no spin–orbit coupling, dispersion term, vibrational entropy or narrowing of the gap by vibrations.", "lab_check": {"result": "This kind missed most of the marks that were set before it was compared with measurements. Only its levels passed. The figures are HSE06's, mostly for Si, Ge and GaN, and no gate oxide or silicon nitride was checked.", "levels": "Passed in HSE06 and DD-r²SCAN, and missed in the other two. 55 of 57 were found, and missed by 0.13 eV on average (10% of the gap), and by up to 0.67. DD-r²SCAN's missed by 0.13, HISS's by 0.18 and r²SCAN's by 0.28. Differences within a host missed by 0.14 eV, which is 90% of their mean size, though those over 0.2 eV had the right sign in 93% of pairs. The only three in oxides (Ga₂O₃ and ZnO) were all about 0.4 eV too shallow (34 to 71% of their depth). HSE06's gaps of GaN and AlN are 8% too narrow, and the other hybrids' 5 to 16% too wide. Oxides' gaps may be further off.", "relaxation_energies": "Missed. 20 were too large by 0.17 eV on average (53% of the measured mean), as an offset and not a factor, and the other hybrids' were larger still. In GaN about 0.07 eV of that comes from how the measured ones are defined. Changes within a host were good to 28%, and those over 0.1 eV had the right sign in 96% of pairs. Ten phonon energies were 37% too low, largely as they leave out the ions beyond the cell.", "light": "Missed. All 16 energies were too low, by 0.45 eV on average (17%; DD-r²SCAN's missed by 12% and HISS's by 11%) and by up to 1.3 in ZnO, though changes over 0.2 eV within a host all had the right sign. Ten widths in GaN were within 11% on average, but their order was unreliable.", "cross_sections": "Missed badly. 30 of 44 got a value. The 16 that release under three times their relaxation energy were off by a median factor of 10, and by up to 10⁵. The other 14 were off by a median factor of about 6,000, and by up to 10¹⁰ or more, nearly all too low, as were all 7 at attractive centres.", "barriers": "Missed. The cross-sections' own had a value for only 11, which missed by 0.02 eV on average, or as much as their size. Of the 16 classical barriers on the curves, 8 were under 0.1 eV, and the rest were 0.12 to 2.3 eV. So a high barrier or a small cross-section here doesn't show that the real capture is slow."}, "known_error": "A random sample, of 69 levels of 25 defects, was repeated in HSE06 in a cell about twice as large, at one k-point. In gaps over 2 eV the levels moved by 0.3% of the gap on average, the relaxation energies by 1.5% of their mean and the barriers by 5% of theirs. In narrower gaps those were 1.3%, 7% and 27%, the last mostly in a few cases. Cross-sections typically moved under twofold, but at worst by over 10⁵ (in Ge). By the later, fuller set of those repeats, about one in nine distances between the minima, and one in seven Huang–Rhys factors, moved by 10% or more. Searching 26 crossings in all coordinates changed their barriers by about 20% of their mean, and lowered 5 by over 0.1 eV. In a small cell, VASP's HSE06 repeated 172 sums of the two relaxation energies to 0.3% of their mean in the wider gaps, and to 0.5% in the narrower. In one more it ended in another electronic state, and was 55% higher. A barrier that rests on an extended curve is rough. Searching 61 defects again, with three times the random moves, found a lower state at 7 of their 183 stable charges (4%).", "definitions": "Q is the mass-weighted distance along the straight line from the higher charge's minimum (x = 0) to the lower's (x = 1). A charge's relaxation energy is its energy at the other's structure above its own minimum. Its phonon energy is from the cell's curvature along Q about that minimum, and its Huang–Rhys factor counts the phonons in its relaxation. A barrier on the curves is the least classical energy at which the two states meet, with the carrier at its band's edge. Tunnelling or a crossing off the line can make a real activation energy far lower, and a repulsive centre's field adds to it. Marcus's is (released − λ)²/4λ, for the mean relaxation energy λ, where the two are within twofold. A capture is inverted if it releases more than the final charge's relaxation energy. Light's energies are vertical ones, between the level and that band's edge. They're given where they lie in the gap and both charges keep the carrier on the defect, and don't show that it glows. A width is at half height, for a Gaussian. It takes one vibration along the line for all those in the cell, and so is narrower than they would give wherever soft and stiff ones both take part. A cross-section is for direct capture by many phonons alone, into one final structure, and is the coefficient over √(3kT/m), with the density-of-states mass. It leaves out capture through excited or hydrogen-like states, other vibrations, Auger capture and light, so a real one can be far larger. The carrier is taken to be in its band, though many oxides trap holes by themselves. A host's atom between the sites, with an empty site beside it, has sometimes just swung aside by about 1 Å, with its bonds whole. A small v is a vacancy.", "notes_with_values_in_HSE06_unless_they_name_another_method": ["Some of these results are doubtful; see the notes after them."], "band_gap_eV": {"HSE06": 3.38, "DD-r²SCAN": 3.94, "HISS": 3.92, "r²SCAN": 2.71}, "level_above_valence_band_eV": {"HSE06": 0.16, "DD-r²SCAN": 0.4, "HISS": 0.42, "r²SCAN": -0.05}, "distance_between_the_minima_u½Å": {"HSE06": 3.28, "DD-r²SCAN": 3.43, "HISS": 3.7, "r²SCAN": 1.46}, "longest_move_of_an_atom_Å": {"HSE06": 0.26, "DD-r²SCAN": 0.28, "HISS": 0.3, "r²SCAN": 0.09}, "part_of_each_relaxation_energy_from_ions_beyond_the_cell_eV": 0.08, "states": [{"charge": 1, "net_spin_μB": 1, "structure_in_HSE06": "A 4-fold site of Zn is empty. Of the host's other atoms, these have drawn together: S–S from 3.81 to 2.11 Å. Of the host's other atoms, these have drawn apart: Zn–S from 2.33 to 3.58 Å and Zn–S from 2.33 to 3.57 Å.", "relaxation_is_a_rough_one_from_an_extended_curve_in": "HSE06, DD-r²SCAN and r²SCAN", "relaxation_energy_eV": {"HSE06": 0.29, "DD-r²SCAN": 0.35, "HISS": 0.47, "r²SCAN": 0.13}, "phonon_energy_meV": {"HSE06": 14, "DD-r²SCAN": 16, "HISS": 17, "r²SCAN": 13}, "Huang_Rhys_factor": {"HSE06": 17.0, "DD-r²SCAN": 19.0, "HISS": 25.0, "r²SCAN": 5.5}}, {"charge": 0, "net_spin_μB": 0, "structure_in_HSE06": "A 4-fold site of Zn is empty. Of the host's other atoms, these have drawn together: S–S from 3.81 to 2.11 Å. Of the host's other atoms, these have drawn apart: Zn–S from 2.33 to 3.57 Å and Zn–S from 2.33 to 3.57 Å.", "relaxation_energy_eV": {"HSE06": 0.46, "DD-r²SCAN": 0.51, "HISS": 0.61, "r²SCAN": 0.16}, "phonon_energy_meV": {"HSE06": 17, "DD-r²SCAN": 17, "HISS": 18, "r²SCAN": 18}, "Huang_Rhys_factor": {"HSE06": 24.0, "DD-r²SCAN": 27.0, "HISS": 31.0, "r²SCAN": 6.5}}], "electron_capture": {"reaction": "v_Zn(+1) + e⁻ → v_Zn(0)", "centre": "attractive", "energy_released_eV": {"HSE06": 3.22, "DD-r²SCAN": 3.54, "HISS": 3.5, "r²SCAN": 2.76}, "barrier_rests_on_an_extended_curve_in": "r²SCAN", "barrier_on_the_curves_eV": {"HSE06": "over 2.5", "DD-r²SCAN": "over 2.5", "HISS": "over 2.5", "r²SCAN": "over 2.5"}, "Marcus's_barrier_eV": {"HSE06": "over 2.5", "DD-r²SCAN": "over 2.5", "HISS": "over 2.5", "r²SCAN": "over 2.5"}, "emitted_light_eV": {"HSE06": 2.76, "DD-r²SCAN": 3.03, "HISS": 2.89, "r²SCAN": 2.59}, "its_width_at_0_K_eV": {"HSE06": 0.25, "DD-r²SCAN": 0.26, "HISS": 0.27, "r²SCAN": 0.17}, "doubts_on_the_cross_section": "In HSE06 the capture releases over three times its relaxation energy, where one vibration gives far too little, and other routes usually take over. An attractive centre often captures much faster through its hydrogen-like states.", "direct_multiphonon_cross_section_at_300_K_cm²": {"HSE06": "under 1e-24", "DD-r²SCAN": "under 1e-24", "HISS": "under 1e-24", "r²SCAN": "under 1e-24"}, "in_HSE06": {"coupling_eV_per_u½Å": 0.0025, "coupling_taken_at": "v_Zn(+1)", "Sommerfeld_factor_at_300_K": 8.5}}, "hole_capture": {"reaction": "v_Zn(0) + h⁺ → v_Zn(+1)", "centre": "neutral", "energy_released_eV": {"HSE06": 0.16, "DD-r²SCAN": 0.4, "HISS": 0.42, "r²SCAN": -0.05}, "barrier_rests_on_an_extended_curve_in": "HSE06, DD-r²SCAN and HISS", "barrier_on_the_curves_eV": {"HSE06": 0.02, "DD-r²SCAN": 0.0, "HISS": 0.0, "r²SCAN": 0.06}, "Marcus's_barrier_eV": {"HSE06": 0.03, "DD-r²SCAN": 0.0, "HISS": 0.01, "r²SCAN": 0.06}, "absorbed_light_that_frees_the_carrier_eV": {"HSE06": 0.61, "DD-r²SCAN": 0.91, "HISS": 1.03, "r²SCAN": 0.12}, "doubts_on_the_cross_section": "A value over 4.1e-14 cm² passes what s-wave scattering allows at 300 K, so it only shows that the capture is very fast.", "direct_multiphonon_cross_section_at_300_K_cm²": {"HSE06": 4.4e-14, "DD-r²SCAN": 1.3e-13, "HISS": 9.5e-14, "r²SCAN": 9.8e-16}, "its_range_among_the_hybrids_in_decades": 0.5, "in_HSE06": {"coupling_eV_per_u½Å": 0.031, "coupling_taken_at": "v_Zn(+1)", "Sommerfeld_factor_at_300_K": 1.0, "coefficient_at_300_K_cm³_per_s": 5e-07, "cross_section_cm²": {"150 K": 5.2e-14, "450 K": 3.7e-14}, "its_activation_energy_near_300_K_eV": -0.01}}, "agreement_between_methods": {"the_level_lies": {"in the gap's lower half": "HSE06, DD-r²SCAN and HISS", "outside the gap": "r²SCAN"}, "the_lower_barrier_on_the_curves_is": {"the hole's": "HSE06, DD-r²SCAN, HISS and r²SCAN"}, "the_electron's_capture_is": {"inverted": "HSE06, DD-r²SCAN, HISS and r²SCAN"}, "the_hole's_capture_is": {"not inverted": "HSE06, HISS and r²SCAN", "inverted": "DD-r²SCAN"}, "range_of_λ_among_the_hybrids_as_percent_of_its_mean": 36}, "atoms_in_HSE06": {"orbital_that_takes_the_carrier": "By Löwdin's projections at x = 0.5 and one k-point, which can make like atoms differ, it has 51% on S4 (mostly p) and 11% on S3 (mostly p), and 10% on the half of the atoms that is furthest from the defect.", "bonds_and_near_distances_that_change_most_Å_from_+1_to_0": ["S4–S2 3.702 → 3.501", "S1–S4 3.703 → 3.502", "S3–S4 3.808 → 3.664", "Zn1–S4 2.358 → 2.264", "Zn2–S4 2.339 → 2.258", "Zn3–S4 2.339 → 2.258", "Zn3–S7 2.334 → 2.388", "Zn2–S6 2.334 → 2.388", "Zn1–S5 2.314 → 2.368"], "shortest_distances_between_a_vacancy's_neighbours_Å": ["S–S 2.11 → 2.11 (3.81 in the perfect crystal)", "S–S 3.48 → 3.50 (3.81 in the perfect crystal)", "S–S 3.48 → 3.50 (3.81 in the perfect crystal)", "S–S 3.70 → 3.50 (3.81 in the perfect crystal)", "S–S 3.70 → 3.50 (3.81 in the perfect crystal)", "S–S 3.81 → 3.66 (3.81 in the perfect crystal)"], "columns": "atom | place at x = 0, in Å from the defect's middle | move to x = 1, in Å | moments at x = 0 and 1, in μB | Bader charges likewise", "nearest_atoms": ["S1 | -0.72 1.46 -0.77 | -0.03 0.02 0.03 | 0.01 0.00 | -0.51 -0.50", "S2 | 0.77 1.46 0.72 | -0.03 0.02 0.02 | 0.01 0.00 | -0.51 -0.49", "S3 | -1.25 -1.33 1.25 | -0.04 0.02 0.04 | 0.05 0.00 | -0.92 -0.93", "S4 | 1.44 -1.47 -1.44 | -0.14 0.17 0.14 | 0.65 0.00 | -0.60 -0.93", "Zn1 | 2.71 0.05 -2.71 | -0.06 -0.15 0.06 | 0.02 0.00 | 0.98 0.97", "Zn2 | -0.05 -2.77 -2.69 | 0.14 0.08 0.08 | 0.02 0.00 | 0.98 0.97", "Zn3 | 2.69 -2.77 0.06 | -0.08 0.08 -0.14 | 0.02 0.00 | 0.98 0.97", "S5 | 1.33 1.38 -4.01 | 0.02 -0.03 0.01 | 0.00 0.00 | -0.97 -0.98", "S6 | -1.32 -1.36 -4.06 | 0.02 -0.02 0.01 | 0.00 0.00 | -0.97 -0.97", "S7 | 4.06 -1.36 1.32 | -0.01 -0.02 -0.02 | 0.00 0.00 | -0.97 -0.97"]}, "curves_in_HSE06": {"columns": "x | Q in u½Å | the cell's energy in eV above its own minimum, of v_Zn(+1) | of v_Zn(0). Brackets mark a point that the curve leaves out, as one charge's electrons are changing their state there or before it, and a dash one that wasn't obtained.", "points": ["-2.84 | -9.31 | 2.588 | 4.940", "-2.10 | -6.87 | 1.398 | 3.338", "-1.41 | -4.61 | 0.613 | 2.079", "-0.77 | -2.52 | 0.174 | 1.147", "0.00 | 0.00 | 0.000 | 0.372", "0.25 | 0.82 | 0.015 | 0.210", "0.50 | 1.64 | 0.057 | 0.093", "0.75 | 2.46 | 0.117 | 0.023", "1.00 | 3.28 | (0.191) | 0.000", "1.61 | 5.29 | (0.433) | 0.139", "2.28 | 7.46 | (0.902) | 0.598", "2.95 | 9.68 | – | 1.403", "3.65 | 11.97 | – | 2.613"]}, "host_crystal": {"primitive_cell_Å": ["2.6951 -2.6951 0.0000", "-2.6951 0.0000 -2.6951", "2.6951 2.6951 0.0000"], "supercell_matrix": [[-3, 0, 3], [-3, 0, -3], [-3, -6, -3]], "nearest_image_Å": 16.2, "means_over_directions_in_r²SCAN": {"optical_permittivity": 5.43, "static_permittivity": 8.53, "mean_longitudinal_optical_phonon_meV": 42}, "masses_of_one_band_and_valley_in_HSE06": {"electron": {"density_of_states": 0.2, "harmonic_mean": 0.2}, "hole": {"density_of_states": 1.0, "harmonic_mean": 0.39}}}, "notes_on_the_results": {"notes_with_values_in_HSE06_unless_they_name_another_method": ["In r²SCAN the search's lowest v_Zn(0) had a net spin of 2 μB, but that method's values here are at HSE06's spin.", "In HISS the carrier changes its orbital on the defect between the minima. The curves keep to one orbital, so barriers beyond that change are less sure.", "In r²SCAN the level lies outside the gap, so one of the two charges would give up its carrier to a band."]}, "run_times": ["HSE06 relaxation and search for lower electronic states in our DFT code, 3 runs (215 atoms): 24 to 29 s each on one H100.", "HSE06 in our DFT code: both charges' relaxations, the points of both curves, and the searches for lower electronic states (215 atoms): 210 s on one H100.", "HSE06 relaxation of the perfect supercell, and band edges in the primitive cell, in our DFT code (216 atoms): 21 s on one H200.", "HSE06 electron–phonon couplings with the band edges in our DFT code (215 atoms): 179 s on one H100.", "DD-r²SCAN in our DFT code: both charges' relaxations, the points of both curves, and the searches for lower electronic states (215 atoms): 338 s on one H100.", "DD-r²SCAN relaxation of the perfect supercell, and band edges in the primitive cell, in our DFT code (216 atoms): 14 s on one H200.", "HISS in our DFT code: both charges' relaxations, the points of both curves, and the searches for lower electronic states (215 atoms): 258 s on one H100.", "HISS relaxation of the perfect supercell, and band edges in the primitive cell, in our DFT code (216 atoms): 30 s on one H200.", "r²SCAN in our DFT code: both charges' relaxations, the points of both curves, and the searches for lower electronic states (215 atoms): 1,594 s on 32 vCPUs (AMD EPYC 9755).", "r²SCAN relaxation of the perfect supercell, and band edges in the primitive cell, in our DFT code (216 atoms): 44 s on 32 vCPUs (Intel Xeon)."]}